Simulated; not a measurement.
{"formula": "MnTi4(PO4)6", "space_group": "R-3", "property": "surface energy and band edges", "of": {"face": "(1 0 -1 7)", "termination": "Ti (out of MnTi2O2), with half a plane of O at 0.38 Å, O at 0.73 Å, O at 0.86 Å, half a plane of Ti2P2O4 at 1.26 Å, 2 O at 1.63 Å, PO at 2.02 Å, half a plane of O at 2.26 Å, PO2 at 2.52 Å, MnTiO2 (out of MnTi2O2) at 2.73 Å and PO2 at 2.89 Å beneath it as cut"}, "method": {"name": "r²SCAN+U (U = 1.7 eV on Mn and 1.4 eV on Ti) on a slab", "program": "dft"}, "notes": ["The cut isn't flat, but goes round some atoms.", "The cut breaks 8.7 Ti–O (1.91 to 2.05 Å) and 1.2 Mn–O (2.24 Å) bonds per nm², for the two new faces together.", "With a U, the d or f electrons at a face may have several states, and no other was sought.", "The slab is bare and stoichiometric. A learned potential (PET-OMat) chose its cut and starting positions, from which r²SCAN+U relaxed it, with its middle held.", "The remaining notes are on the crystal's structure and ground state.", "In our tests on oxides of divalent Mn or Ni, the gap in r²SCAN with a U was mostly too narrow, by up to 1.8 eV.", "r²SCAN+U can choose the wrong magnetic order, or give one to a crystal that really has none."], "caution": "Some of these results are doubtful; see the notes after them.", "values": {"surface_energy_J_per_m2": null, "ionisation_energy_eV": null, "electron_affinity_eV": null}, "structure": {"cell": {"a": 8.574, "c": 21.021}, "sites": [["Mn", "3a", 0, 0, 0], ["Ti", "6c", 0, 0, 0.1468], ["Ti", "6c", 0, 0, 0.3658], ["P", "18f", 0.0063, 0.2906, 0.7469], ["O", "18f", 0.0078, 0.1905, 0.8077], ["O", "18f", 0.0217, 0.1963, 0.6884], ["O", "18f", 0.0202, 0.8373, 0.9202], ["O", "18f", 0.0322, 0.2, 0.4158]], "relaxed_in": "r²SCAN+U (U = 1.7 eV on Mn and 1.4 eV on Ti)", "starting_structure": "a calculated one from the Materials Project", "slab": {"atoms": 140, "thickness_A": 11.1, "surface_cell": {"a": 8.57, "b": 19.17, "gamma": 102.9}}}, "ground_state": {"method": "r²SCAN+U", "program": "dft", "energy_above_hull_meV_per_atom": 0, "magnetic_order": "ferromagnetic", "kind_of_order_is_decided_in_this_method": false}, "notes_on_the_results": {"notes": ["More than 3.5 Å below the face, neighbouring atoms move 1.0 Å against each other as the slab relaxes, so it may no longer be a piece of this crystal. So its figures are unreliable, and none is given as a value.", "The remaining notes are on the crystal's structure and ground state.", "The magnetic order is undecided, since the lowest states are too close to rank with confidence. The spins lie 8.6 Å or more apart and hardly couple, so they would be paramagnetic at all but the lowest temperatures.", "The gap depends on the order: in r²SCAN+U and on the same k-points, another state, with opposed spins and no net moment, has a gap that is 0.08 eV wider."], "on_the_method": {"known_error": "None applies, since it gives no value."}}, "run_times": {"this_property": ["The learned potential PET-OMat, first guess at the structure, which DFT may not use (35 atoms): 15 s on 4 vCPUs (AMD EPYC).", "The learned potential PET-OMat, screening and relaxations of candidate slabs, 6 runs: from 11 s (at most 96 atoms) to 31 min (at most 200 atoms, 12 faces) on 16 vCPUs, summing to 53 min.", "r²SCAN+U relaxation in a fixed cell, 5 runs (spin-polarised, cell with vacuum): from 44 s (70 atoms, 4 k-points, 6 steps) to 3.6 min (140 atoms, 2 k-points, 7 steps) on 16 vCPUs, summing to 10 min.", "r²SCAN+U single point, 13 runs (spin-polarised): from 19 s (70 atoms, 4 k-points, cell with vacuum) to 5.5 min (105 atoms, 9 k-points, cell with vacuum) on 16 vCPUs (AMD EPYC), summing to 18 min.", "r²SCAN+U single point (105 atoms, 49 k-points, spin-polarised, cell with vacuum): 11 min on 32 vCPUs (AMD EPYC).", "r²SCAN+U single point with band energies, 2 runs (105 atoms, bands at 8 k-points, spin-polarised, cell with vacuum): 76 s (9 k-points) and 93 s (16 k-points) on 16 vCPUs (AMD EPYC).", "r²SCAN+U single point with band energies (35 atoms, 16 k-points, bands at 1 k-point, spin-polarised): 26 s on 4 vCPUs (AMD EPYC).", "HSE06 single point with band energies (35 atoms, 16 k-points, bands at 3 k-points, spin-polarised): 77 s on 16 vCPUs (AMD EPYC).", "HSE06 single point, 3 runs (70 atoms, 4 k-points, spin-polarised, cell with vacuum): 2.8 to 3.1 min each on 16 vCPUs (AMD EPYC), summing to 8.8 min.", "r²SCAN+U relaxation in a fixed cell, 2 runs (4 k-points, spin-polarised, cell with vacuum): 1.8 min (105 atoms, 9 steps) and 2.6 min (70 atoms, 23 steps) on 16 vCPUs (AMD EPYC).", "r²SCAN+U single point, 3 runs (spin-polarised, cell with vacuum): from 35 s (70 atoms, 4 k-points) to 96 s (105 atoms, 9 k-points) on 16 vCPUs (AMD EPYC), summing to 3.0 min.", "r²SCAN+U single point with band energies (105 atoms, 9 k-points, bands at 20 k-points, spin-polarised, cell with vacuum): 3.0 min on 16 vCPUs (AMD EPYC).", "Together these used 34 vCPU-hours.", "These runs were for 5 cuts of its faces together."]}}